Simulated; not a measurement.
{"series": "Guests making the same hops into vacancies of amorphous TiB₂, in which only the guest changes", "guest": "Zn", "host": "amorphous TiB₂", "what": "One Zn atom on a site of Ti, hopping into a vacancy of that site's element beside it. A real glass needn't diffuse by vacancies, which can close up, above all when it's warm.", "method": "Plane-wave PAW DFT in our DFT code, in neutral cells at the host's own lattice, with a Gaussian smearing of 0.1 eV and no vibrational terms. r²SCAN relaxed the atoms to about 0.025 eV/Å, and ran climbing-image elastic bands to 0.06, at the one k-point (¼, ¼, ¼) and without the program's default test that a top has only one unstable direction. Its energies are single points with a search for lower electronic states, on a shifted 2×2×2 mesh, with a smooth cutoff centred on 510 eV, and are extrapolated to no smearing. PBEsol and RPBE have the same structures, scaled to the host's volume in that functional, with no relaxation or search of their own, so a very low barrier can come out negative. They start from r²SCAN's state, or for a foreign guest from V to Ni afresh, with a moment on it.", "search": "The learned potential PET-MAD-S 1.6 tried 24 random vacancies, each with up to three of its nearest like atoms. 24 stayed open at both ends of a hop with a barrier, and each took its easiest such hop. r²SCAN ran 12 of them for the host's own atom, and these are among those that it confirmed. So they aren't a fair sample of all its sites, and probably favour that atom over a guest. A guest starts from that atom's band. The potential also relaxed three bowed paths for it, and r²SCAN ran the lowest that went another way, if that was about as low. Other neighbours' hops, and the vacancy's way back round the guest, weren't tried.", "definitions": "The substitution energy is that of exchanging a host atom for the guest, with both elements as reservoirs. It and the binding count from any lower state to which the host relaxed once its atom was put back (host_settled_by_eV). A vacancy's formation energy is against its own element too. The binding is positive where the guest makes the vacancy cheaper to form. The barrier is the path's top over its start. The activation over the host's own atom is the guest's barrier, less that atom's on the same hop and less the binding. An element's reference is its crystal, relaxed in each functional: hexagonal close-packed Zn; hexagonal close-packed Ti. A rate is (kT/h) exp(−barrier/kT), with that prefactor assumed, for a guest that is already at the start. It ignores the hop back, and so is no rate of diffusion. Neighbours lie within 0.45 Å of the sum of the two covalent radii. Charges and volumes are Bader's, and are null where the program warned of unstable basins at or beside the guest, and for Be, whose charges proved erratic. Moments are Hirshfeld's, and in a host that is otherwise no magnet a small one on the cell alone may be an artefact. atoms_near lists those within 3.6 Å of the guest, by their x, y and z from it in Å. band is at the one k-point, and gives each image's distance of the guest from its start in Å, and its energy in eV. Of the other bands, an unfinished one was usually stopped as too high, so its top is no saddle, and one to no well ends under 0.05 eV below its top. band's_warnings are the program's own codes. estimated_change_at_a_relaxed_volume_eV comes from the pressures and the bulk modulus, and isn't included in any value.", "lab_check": "This sort of host hasn't been checked. In metallic glasses, changes between guests in the main method's mean activation over the host's own atom missed those in measured activation energies of diffusion by 105% of their size.", "known_errors": "Sites differ, and one guest's barriers in one host scatter by a median 60% of their mean. A missed path leaves a barrier too high. Twice as many bowed paths from another seed moved 48 barriers by a mean of 0.000 eV (0.0% of their mean size). Going from the one k-point to the mesh moved 1309 barriers of voids and vacancies by a mean of 0.05 eV (5% of their mean size), and a 3×3×3 mesh then moved 16 voids' barriers by a mean of 0.02 eV (1% of their mean size). VASP's r²SCAN, on the same structures, differed from 23 barriers by a mean of 0.005 eV (0.5% of their mean size). The test of a top's order left 13 voids' barriers unchanged, 12 of them in metallic glasses. Three more, in trial cells of nitrides, gave no comparison, as the repeat found a lower start. No larger cell was tried.", "the_host": {"cells": "3 periodic cells with no surface, chosen from four or five for a low energy and no strong Bragg peak, though so small a cell can be partly ordered or demixed. Learned potentials quenched them from the melt (NEP89, under 1 GPa, at about 100 and 500 K/ps). The learned PET-MAD-S 1.6 annealed each briefly and kept whichever of 450 or more local disturbances, swaps of unlike atoms among them, lowered it, and r²SCAN relaxed it to about zero stress. Such a glass can still settle further, and a deposited film can be more porous, less pure or crystalline.", "atoms_in_a_cell": {"B": 80, "Ti": 40}, "in_r²SCAN_without_spin": {"density_g_cm3": 4.17, "one_cell's_rough_bulk_modulus_GPa": 210, "states_at_the_Fermi_level_per_eV_and_atom": 0.28, "mean_Bader_charges_e": {"B": -0.72, "Ti": 1.43}}}, "over_the_hops": {"on_Ti_sites": {"substitution_energy_eV": {"count": 4, "mean": {"r²SCAN": 2.72, "PBEsol": 2.69, "RPBE": 2.6}, "r²SCAN's_range": [2.43, 2.88], "r²SCAN's_standard_error": 0.1, "methods'_agreement_beyond_0.05_eV": {"on_each_member's_sign": {"agree": 4, "disagree": 0}, "on_each_pair's_order": {"agree": 5, "disagree": 0, "too_close_to_tell": 1}}}, "binding_to_the_vacancy_eV": {"count": 4, "mean": {"r²SCAN": 0.1, "PBEsol": 0.09, "RPBE": 0.11}, "r²SCAN's_range": [-0.11, 0.28], "r²SCAN's_standard_error": 0.09, "methods'_agreement_beyond_0.05_eV": {"on_each_member's_sign": {"agree": 3, "disagree": 0, "too_close_to_tell": 1}, "on_each_pair's_order": {"agree": 5, "disagree": 0, "too_close_to_tell": 1}}}, "barrier_eV": {"count": 3, "mean": {"r²SCAN": 0.62, "PBEsol": 0.69, "RPBE": 0.61}, "r²SCAN's_range": [0.31, 0.81], "r²SCAN's_standard_error": 0.15, "methods'_agreement_beyond_0.05_eV": {"on_each_member's_sign": {"agree": 3, "disagree": 0}, "on_each_pair's_order": {"agree": 3, "disagree": 0}}}, "activation_over_the_host's_own_atom_eV": {"count": 3, "mean": {"r²SCAN": -1.28, "PBEsol": -1.21, "RPBE": -1.24}, "r²SCAN's_range": [-1.87, -0.92], "r²SCAN's_standard_error": 0.3, "methods'_agreement_beyond_0.05_eV": {"on_each_member's_sign": {"agree": 3, "disagree": 0}, "on_each_pair's_order": {"agree": 3, "disagree": 0}}}}}, "hops": [{"hop": 1, "cell": 2, "between_sites_of": "Ti", "no_barrier": "From both sites the guest relaxed to within 1 Å of one place, so it makes no hop between them.", "substitution_energy_eV": {"r²SCAN": 2.88, "PBEsol": 2.91, "RPBE": 2.75}, "binding_to_the_vacancy_eV": {"r²SCAN": -0.11, "PBEsol": -0.13, "RPBE": -0.11}, "barrier_of_the_host's_own_atom_eV": {"r²SCAN": 1.7, "PBEsol": 1.71, "RPBE": 1.64}, "vacancy's_formation_energy_with_no_guest_eV": {"r²SCAN": 2.41, "PBEsol": 2.81, "RPBE": 2.27}, "in_r²SCAN": {"with_no_vacancy": {"distance_from_the_site_Å": 0.4, "neighbours": {"B": {"count": 5, "shortest_Å": 2.17, "mean_Å": 2.3}, "Ti": {"count": 7, "shortest_Å": 2.7, "mean_Å": 2.98}}, "charge_e": 0.36, "volume_Å³": 12.0, "moment_μB": 0.0}, "at_the_start": {"neighbours": {"B": {"count": 8, "shortest_Å": 2.16, "mean_Å": 2.34}, "Ti": {"count": 6, "shortest_Å": 2.75, "mean_Å": 3.05}}, "charge_e": 0.58, "volume_Å³": 11.7, "moment_μB": 0.0, "atoms_near": "B -1.23 1.27 -1.25; B 0.37 -2.13 0.67; B 1.38 1.16 1.42; B 2.35 0.21 0.24; B -0.55 -1.31 1.92; B -0.07 2.10 1.15; B -2.06 -0.37 -1.22; B 1.98 -1.46 -0.01; Ti -1.88 -2.00 0.16; B -1.57 2.42 0.07; Ti 0.72 -2.27 -1.76; Ti -0.20 0.54 2.95; Ti 1.83 -1.04 2.26; B 1.51 2.70 0.59; B 2.62 1.78 -0.62; Ti -0.46 -0.06 -3.22; Ti 0.86 2.35 -2.11; B -1.71 -1.80 -2.23"}}}, {"hop": 2, "cell": 2, "between_sites_of": "Ti", "doubts": ["Some of these results are doubtful; see the notes after them."], "barrier_eV": {"r²SCAN": 0.73, "PBEsol": 0.72, "RPBE": 0.71}, "end_over_start_eV": {"r²SCAN": 0.63, "PBEsol": 0.52, "RPBE": 0.61}, "substitution_energy_eV": {"r²SCAN": 2.43, "PBEsol": 2.38, "RPBE": 2.32}, "binding_to_the_vacancy_eV": {"r²SCAN": 0.28, "PBEsol": 0.25, "RPBE": 0.27}, "activation_over_the_host's_own_atom_eV": {"r²SCAN": -1.04, "PBEsol": -1.0, "RPBE": -1.06}, "barrier_of_the_host's_own_atom_eV": {"r²SCAN": 1.49, "PBEsol": 1.47, "RPBE": 1.5}, "vacancy's_formation_energy_with_no_guest_eV": {"r²SCAN": 3.32, "PBEsol": 3.61, "RPBE": 3.05}, "log10_of_the_hop's_rate_per_s": {"100 °C": {"r²SCAN": 3.1, "PBEsol": 3.1, "RPBE": 3.4, "spread": 0.3}, "400 °C": {"r²SCAN": 7.7, "PBEsol": 7.7, "RPBE": 7.9, "spread": 0.2}}, "in_r²SCAN": {"with_no_vacancy": {"distance_from_the_site_Å": 0.4, "neighbours": {"B": {"count": 4, "shortest_Å": 2.26, "mean_Å": 2.34}, "Ti": {"count": 6, "shortest_Å": 2.67, "mean_Å": 2.92}}, "charge_e": 0.31, "volume_Å³": 12.9, "moment_μB": 0.0}, "at_the_start": {"neighbours": {"B": {"count": 4, "shortest_Å": 2.2, "mean_Å": 2.3}, "Ti": {"count": 4, "shortest_Å": 2.69, "mean_Å": 2.83}}, "charge_e": 0.37, "volume_Å³": 12.8, "moment_μB": 0.0, "atoms_near": "B 0.83 -1.14 -1.69; B 2.17 0.60 -0.20; B 1.36 -0.30 1.83; B -2.42 0.20 -0.33; B 0.12 2.45 -0.91; B -2.34 -0.71 1.09; Ti -1.48 -2.06 -0.89; B -0.95 2.48 0.50; Ti 1.32 2.00 1.37; Ti -0.97 -0.09 -2.68; B 1.77 2.10 -0.96; Ti -0.76 -1.89 2.23; B -2.50 1.64 0.81; B 0.79 -2.75 -1.25; B 0.45 0.74 3.03; Ti -2.15 2.12 -1.42; B 3.09 0.35 1.26; Ti 2.51 0.42 -2.40; B -2.98 -0.25 -1.84; B 1.39 -1.84 2.65; B 0.00 -2.20 -2.77; B -2.57 0.49 2.45"}, "at_the_top": {"neighbours": {"B": {"count": 5, "shortest_Å": 2.27, "mean_Å": 2.41}}, "charge_e": 0.82, "volume_Å³": 12.5, "moment_μB": 0.0, "atoms_near": "B -1.56 -0.53 -1.56; B 0.61 -2.31 -0.25; B 1.24 1.96 -0.80; B -0.95 0.38 2.24; B -0.85 1.91 1.31; B -0.61 -1.94 -1.55; B -0.38 -2.32 1.09; B -0.36 2.56 -0.49; B -1.40 1.09 -2.02; B -1.41 -1.27 1.93; B 0.80 2.56 0.92; B 1.88 1.08 -2.11; Ti 0.81 -1.34 2.92; Ti -2.61 -2.08 0.17; Ti 0.08 -0.49 -3.37; B 1.08 -2.61 -1.93; Ti 2.86 -1.94 -0.23"}, "moving_most_across_the_top": "the guest", "at_the_end": {"neighbours": {"B": {"count": 4, "shortest_Å": 2.19, "mean_Å": 2.31}, "Ti": {"count": 3, "shortest_Å": 2.83, "mean_Å": 2.94}}, "charge_e": 0.58, "volume_Å³": 13.4, "moment_μB": 0.0}, "jump_Å": 3.91, "neighbours_left_behind": 8, "other_atoms_that_moved_over_1_Å": [], "band": [[0.0, 0.0], [0.6, 0.09], [1.2, 0.21], [1.7, 0.13], [2.3, 0.2], [2.8, 0.53], [3.2, 0.66], [3.6, 0.57], [3.9, 0.48], [3.9, 0.51], [3.9, 0.52]], "band's_warnings": ["neb_end_point"], "other_bands'_tops_eV": ["0.66"], "moved_with_spin": false, "rise_in_the_cell's_pressure_from_start_to_top_GPa": -0.52, "estimated_change_at_a_relaxed_volume_eV": {"barrier": 0.0}}, "notes_on_the_results": {"doubts": ["At the end, the guest lies over 1 Å from its place in the hop of the host's own atom."]}}, {"hop": 3, "cell": 3, "between_sites_of": "Ti", "barrier_eV": {"r²SCAN": 0.81, "PBEsol": 0.98, "RPBE": 0.8}, "end_over_start_eV": {"r²SCAN": 0.73, "PBEsol": 0.68, "RPBE": 0.67}, "substitution_energy_eV": {"r²SCAN": 2.71, "PBEsol": 2.7, "RPBE": 2.59}, "binding_to_the_vacancy_eV": {"r²SCAN": 0.22, "PBEsol": 0.26, "RPBE": 0.23}, "activation_over_the_host's_own_atom_eV": {"r²SCAN": -0.92, "PBEsol": -0.8, "RPBE": -0.89}, "barrier_of_the_host's_own_atom_eV": {"r²SCAN": 1.51, "PBEsol": 1.51, "RPBE": 1.46}, "vacancy's_formation_energy_with_no_guest_eV": {"r²SCAN": 3.97, "PBEsol": 4.35, "RPBE": 3.72}, "log10_of_the_hop's_rate_per_s": {"100 °C": {"r²SCAN": 1.9, "PBEsol": -0.3, "RPBE": 2.1, "spread": 2.4}, "400 °C": {"r²SCAN": 7.1, "PBEsol": 5.8, "RPBE": 7.2, "spread": 1.4}}, "in_r²SCAN": {"with_no_vacancy": {"distance_from_the_site_Å": 0.3, "neighbours": {"B": {"count": 7, "shortest_Å": 2.23, "mean_Å": 2.31}, "Ti": {"count": 5, "shortest_Å": 2.72, "mean_Å": 2.97}}, "charge_e": 0.58, "volume_Å³": 11.0, "moment_μB": 0.0}, "at_the_start": {"neighbours": {"B": {"count": 7, "shortest_Å": 2.22, "mean_Å": 2.31}, "Ti": {"count": 4, "shortest_Å": 2.75, "mean_Å": 2.98}}, "charge_e": 0.6, "volume_Å³": 11.4, "moment_μB": 0.0, "atoms_near": "B 1.20 0.88 -1.64; B 0.61 -0.80 1.99; B 1.42 0.68 1.62; B -2.06 0.71 -0.67; B 1.40 -0.88 -1.65; B -1.06 2.04 -0.66; B -2.25 -0.91 -0.29; B -0.02 1.86 -2.02; Ti 1.46 -2.30 0.38; Ti -0.30 -2.36 -1.76; B -0.96 0.10 2.81; B -2.07 -0.69 -2.04; Ti 3.03 0.55 -0.38; Ti -1.60 -2.00 1.77; B -0.64 1.85 2.60; Ti -2.95 0.69 1.61; B 1.04 2.27 2.37; Ti -0.13 0.05 -3.51; B -0.70 -3.44 0.20; B 2.33 0.15 -2.70; B -0.98 3.44 0.37"}, "at_the_top": {"neighbours": {"B": {"count": 5, "shortest_Å": 2.02, "mean_Å": 2.21}, "Ti": {"count": 2, "shortest_Å": 2.78, "mean_Å": 2.9}}, "charge_e": 0.62, "volume_Å³": 12.2, "moment_μB": 0.0, "atoms_near": "B 1.27 -0.60 1.45; B -1.67 0.91 -0.86; B 0.81 -0.33 -1.91; B -0.52 0.60 -2.16; B -2.11 -0.65 -1.19; B 0.68 1.12 2.19; B -1.50 2.24 0.20; B -1.04 0.82 2.39; Ti 2.66 -0.56 -0.59; B 0.69 -2.11 2.03; Ti -2.85 -0.24 0.95; B 2.31 0.73 1.81; B 1.16 -2.06 -1.96; B -1.53 -0.81 2.64; B -2.46 -2.11 -0.56; B 1.55 2.55 1.58; B -2.27 1.97 1.72; Ti 1.27 -3.23 0.17"}, "moving_most_across_the_top": "the guest", "at_the_end": {"neighbours": {"B": {"count": 6, "shortest_Å": 2.18, "mean_Å": 2.28}, "Ti": {"count": 3, "shortest_Å": 2.81, "mean_Å": 2.98}}, "charge_e": 0.66, "volume_Å³": 11.5, "moment_μB": 0.0}, "jump_Å": 2.22, "neighbours_left_behind": 7, "other_atoms_that_moved_over_1_Å": [], "band": [[0.0, 0.0], [0.1, 0.14], [0.1, 0.32], [0.6, 0.66], [1.2, 0.85], [1.7, 0.75], [2.2, 0.68], [2.2, 0.7]], "band's_warnings": ["neb_end_point"], "moved_with_spin": false, "rise_in_the_cell's_pressure_from_start_to_top_GPa": 0.92, "estimated_change_at_a_relaxed_volume_eV": {"barrier": 0.0}}}, {"hop": 4, "cell": 3, "between_sites_of": "Ti", "barrier_eV": {"r²SCAN": 0.31, "PBEsol": 0.38, "RPBE": 0.34}, "end_over_start_eV": {"r²SCAN": 0.2, "PBEsol": 0.23, "RPBE": 0.21}, "substitution_energy_eV": {"r²SCAN": 2.84, "PBEsol": 2.76, "RPBE": 2.73}, "binding_to_the_vacancy_eV": {"r²SCAN": 0.02, "PBEsol": -0.03, "RPBE": 0.04}, "activation_over_the_host's_own_atom_eV": {"r²SCAN": -1.87, "PBEsol": -1.84, "RPBE": -1.77}, "barrier_of_the_host's_own_atom_eV": {"r²SCAN": 2.16, "PBEsol": 2.25, "RPBE": 2.08}, "vacancy's_formation_energy_with_no_guest_eV": {"r²SCAN": 3.67, "PBEsol": 3.9, "RPBE": 3.43}, "log10_of_the_hop's_rate_per_s": {"100 °C": {"r²SCAN": 8.7, "PBEsol": 7.8, "RPBE": 8.3, "spread": 0.9}, "400 °C": {"r²SCAN": 10.8, "PBEsol": 10.3, "RPBE": 10.6, "spread": 0.5}}, "in_r²SCAN": {"with_no_vacancy": {"distance_from_the_site_Å": 0.1, "neighbours": {"B": {"count": 7, "shortest_Å": 2.21, "mean_Å": 2.32}, "Ti": {"count": 6, "shortest_Å": 2.72, "mean_Å": 2.91}}, "charge_e": 0.52, "volume_Å³": 10.9, "moment_μB": 0.0}, "at_the_start": {"neighbours": {"B": {"count": 6, "shortest_Å": 2.18, "mean_Å": 2.31}, "Ti": {"count": 5, "shortest_Å": 2.69, "mean_Å": 2.98}}, "charge_e": 0.57, "volume_Å³": 11.6, "moment_μB": 0.0, "atoms_near": "B 1.89 1.08 -0.09; B -0.33 -1.30 1.77; B -1.73 1.39 -0.43; B -1.57 0.10 -1.69; B -0.74 -2.27 0.45; B 0.01 -0.41 -2.43; B -1.89 1.15 1.35; Ti 1.86 -0.14 1.94; B 1.06 -1.74 -1.98; Ti 0.28 2.08 -1.91; B 0.65 -2.75 -0.65; Ti -2.85 -0.90 0.51; Ti -1.24 -2.24 -1.81; B 1.58 2.80 0.00; B -1.57 2.67 0.87; Ti 2.21 0.19 -2.34"}, "at_the_top": {"neighbours": {"B": {"count": 6, "shortest_Å": 2.1, "mean_Å": 2.31}, "Ti": {"count": 3, "shortest_Å": 2.52, "mean_Å": 2.85}}, "charge_e": 0.54, "volume_Å³": 12.0, "moment_μB": 0.0, "atoms_near": "B -2.08 -0.08 0.26; B 1.78 -0.19 -1.18; B -1.79 1.49 -0.17; B -1.86 0.10 -1.52; B 1.46 1.56 -1.13; B 0.89 -0.04 2.30; Ti 1.79 -1.60 0.76; B -0.47 -2.60 0.68; Ti -1.32 -1.22 2.28; B -0.81 2.83 -0.16; B 1.72 1.44 2.00; B 0.27 2.63 -1.50; Ti 0.15 0.79 -3.01; B -1.65 -1.16 -2.76; B -0.70 0.86 3.25; Ti 3.31 1.24 0.08; B 2.59 0.89 -2.25"}, "moving_most_across_the_top": "the guest", "at_the_end": {"neighbours": {"B": {"count": 7, "shortest_Å": 2.21, "mean_Å": 2.3}, "Ti": {"count": 4, "shortest_Å": 2.67, "mean_Å": 2.98}}, "charge_e": 0.62, "volume_Å³": 11.4, "moment_μB": 0.0}, "jump_Å": 2.42, "neighbours_left_behind": 9, "other_atoms_that_moved_over_1_Å": [], "band": [[0.0, 0.0], [0.4, 0.04], [0.8, 0.15], [1.4, 0.3], [1.7, 0.34], [2.0, 0.3], [2.4, 0.22]], "moved_with_spin": false, "rise_in_the_cell's_pressure_from_start_to_top_GPa": 0.18, "estimated_change_at_a_relaxed_volume_eV": {"barrier": 0.0}}}], "run_times": ["r²SCAN relaxations and elastic bands in our DFT code, for a hop into a vacancy, 4 runs (119 atoms): 24 to 36 s each on one H200.", "searches for lower electronic states, and single points in r²SCAN, PBEsol and RPBE, in our DFT code, 6 runs (119 to 120 atoms): 23 to 74 s each on one H200.", "a search for paths on the learned potential PET-MAD-S 1.6, 4 runs (119 atoms): 42 to 939 s each on 4 vCPUs (AMD EPYC, Intel Xeon).", "r²SCAN relaxations and elastic bands in our DFT code, for a hop into a vacancy, 4 runs (119 atoms): 15 to 44 s each on one H100.", "searches for lower electronic states, and single points in r²SCAN, PBEsol and RPBE, in our DFT code, 9 runs (119 to 120 atoms): 23 to 64 s each on one H100.", "r²SCAN relaxations in our DFT code, of a guest on the host's site, 4 runs (120 atoms): 58 to 113 s each on 8 vCPUs (AMD EPYC 9755).", "r²SCAN relaxation of an element's crystal in our DFT code, 2 runs (2 atoms): 9 to 12 s each on 8 vCPUs (AMD EPYC).", "PBEsol relaxation of an element's crystal in our DFT code, 2 runs (2 atoms): 6 to 8 s each on 8 vCPUs (AMD EPYC).", "RPBE relaxation of an element's crystal in our DFT code, 2 runs (2 atoms): 7 to 8 s each on 8 vCPUs (AMD EPYC)."]}